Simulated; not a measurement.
{"formula": "CaLa2PdO6", "space_group": "P2_1/c", "property": "refractive index and optical absorption", "method": {"name": "r²SCAN by independent particles, moved to HSE06's gap, without excitons, local fields, phonons or spin–orbit coupling", "program": "dft", "known_error": "In our tests on 54 crystals with direct gaps over 1.2 eV, it missed the refractive index measured below the gap by 3% on average, while Abbe numbers were about a quarter too high, and absorption near the edge was often only half the measured."}, "notes": ["r²SCAN misplaces the f levels of La, so the transitions from or to them are unreliable.", "If this gap lies between the filled and the empty d levels of Pd, excitations within that shell can absorb light far below it.", "The onsets share the error of HSE06's gap. We have no test on such crystals, and in our tests on nine compounds of Pd, Pt or Ir without moments, none an oxide, fluoride or chloride, HSE06 missed the measured gap by 0.3 eV on average, either way.", "Coordinates of k are in the reciprocal axes of the conventional cell.", "The remaining notes are on the crystal's structure and ground state.", "In our tests on compounds of Rh, Ir, Pd, Pt or Au with oxygen or a halogen, the gap in r²SCAN was typically 30 to 50% narrower than HSE06's, which may itself be too wide."], "structure": {"cell": {"a": 5.682, "b": 5.908, "c": 9.891, "beta": 124.59}, "sites": [["Ca", "2a", 0, 0, 0], ["La", "4e", 0.2649, 0.0557, 0.749], ["Pd", "2d", 0.5, 0, 0.5], ["O", "4e", 0.1607, 0.0402, 0.267], ["O", "4e", 0.266, 0.6869, 0.0522], ["O", "4e", 0.3789, 0.2171, 0.06]], "relaxed_in": "r²SCAN", "starting_structure": "a calculated one from the Alexandria database"}, "values": {"refractive_index_at_long_wavelengths": 2.21, "electronic_permittivity": 4.88, "refractive_index_at_589_nm": 2.29, "refractive_index_at_589_nm_by_polarisation": {"at 53° from c": 2.27, "at 18° from a": 2.29, "along b": 2.3}, "birefringence_at_long_wavelengths": 0.032, "birefringence_at_589_nm": 0.035, "abbe_number": 20, "onset_of_direct_absorption_at_1_per_μm_eV": 3.74, "onset_above_band_gap_eV": 0.11, "onset_of_direct_absorption_at_10_per_μm_eV": 4.0, "direct_absorption_at_589_nm_per_μm": 0, "efficiency_of_an_ideal_solar_cell_0.5_μm_thick_by_direct_absorption_percent": 0.5}, "ground_state": {"method": "r²SCAN", "program": "dft", "energy_above_hull_meV_per_atom": 0, "magnetic_order": "none"}, "notes_on_the_results": {"notes": ["Every transition is moved up by 1.36 eV, which makes the least direct gap 3.65 eV, as in HSE06. That is also its band gap, to within 0.02 eV.", "The transition across r²SCAN's least direct gap, at the zone-boundary point k = (0.5, 0.5, −0.5), is forbidden or nearly so: its Kane energy 2|p|²/m is under 0.01 eV. The first transition at that point whose mean Kane energy is 1 eV or more lies 1.10 eV higher.", "Some polarisation reaches 1 per μm at 3.71 eV, and at 3.87 eV all of them do, a spread of 0.17 eV.", "Up to 11 eV, the mean ε₂, smoothed, has peaks of 5.8 at 5.3 eV, 8.1 at 6.8 eV and 5.0 at 9.3 eV."]}, "run_times": {"this_property": ["HSE06 single point with band energies (20 atoms, 36 k-points, bands at 3 k-points): 2.4 min on 16 vCPUs (Intel Xeon).", "r²SCAN single point with independent-particle optics, 2 runs (20 atoms, 75 k-points): 45 s (1 k-point for the optics, 97 empty bands) and 16 min (128 empty bands) on 4 vCPUs (Intel Xeon).", "Together these used 1.7 vCPU-hours."]}}